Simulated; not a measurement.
{"formula": "MnSn(PO4)2", "space_group": "P2_1/m", "property": "altermagnetism and spin splitting", "method": {"name": "r²SCAN+U (U = 1.7 eV on Mn)", "program": "dft", "known_error": "Its classing of a given order agreed with a second analysis for all 137 antiferromagnets in our tests, so it is as sure as the calculated order and structure."}, "notes": ["The values leave out spin–orbit coupling.", "The remaining notes are on the crystal's structure and ground state.", "In our tests on oxides of divalent Mn or Ni, the gap in r²SCAN with a U was mostly too narrow, by up to 1.8 eV.", "r²SCAN+U can choose the wrong magnetic order, or give one to a crystal that really has none."], "structure": {"cell": {"a": 4.952, "b": 5.975, "c": 10.026, "beta": 90.64}, "sites": [["Mn", "2e", 0.0724, 0.25, 0.2234], ["Sn", "2e", 0.435, 0.25, 0.7189], ["P", "2e", 0.6069, 0.25, 0.4129], ["P", "2e", 0.8677, 0.25, 0.9042], ["O", "2e", 0.1675, 0.25, 0.8667], ["O", "2e", 0.307, 0.25, 0.395], ["O", "2e", 0.6865, 0.25, 0.5621], ["O", "2e", 0.8407, 0.25, 0.0521], ["O", "4f", 0.2864, 0.5523, 0.1676], ["O", "4f", 0.253, 0.5459, 0.6569]], "relaxed_in": "r²SCAN+U (U = 1.7 eV on Mn)", "starting_structure": "a calculated one from the Materials Project"}, "values": {"is_altermagnet": false, "largest_spin_moment_within_a_sphere_μB": 4.17}, "ground_state": {"method": "r²SCAN+U", "program": "dft", "energy_above_hull_meV_per_atom": 32, "magnetic_order": "antiferromagnetic"}, "notes_on_the_results": {"notes": ["In the calculated order, spins are opposed in all of the Mn–Mn pairs at 4.95 Å and in half at 5.43 Å. The real crystal's pattern can be another.", "It isn't an altermagnet, since a translation takes one spin's atoms to the other's, which makes the two spins' bands the same at every k-point. None of the orders that were searched is one."]}}